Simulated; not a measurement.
{"formula": "Na3Np3ZrS8", "space_group": "R-3m", "property": "Mössbauer parameters", "of": {"nucleus": "237Np"}, "method": {"name": "r²SCAN", "program": "dft", "known_error": "In our tests its isomer shifts missed 6 measured ones by 6 mm/s on average, of a range of 92."}, "notes": ["The parameters are for atoms at rest. They are calculated with harder PAW data than usual. Velocities are for the γ ray of 59.54 keV. The coupling is eQVzz, for the ground level's tabulated quadrupole moment Q of +3886 mb (Stone, IAEA, INDC(NDS)-0833, 2021).", "The isomer shift is against NpAl₂, from the density at the nucleus by a straight line that is fitted to the measured shifts of 6 sites. So few sites, of which only one is in a metal, make the known error itself unsure. The one of Np(VI) was missed by 16 mm/s when it was left out of the fit. We haven't compared this nucleus's calculated couplings with measured ones.", "Spin–orbit coupling is left out, which can move the gradients at and beside Np. In our tests it moved some heavy elements' by next to nothing, and Bi's in Bi₂Se₃ by over half.", "The gradients are those of the magnetic state, whose order, uneven filling of the orbitals or slight distortion can give a site a gradient or an asymmetry that the structure's symmetry forbids.", "The remaining notes are on the crystal's structure and ground state.", "A partly filled 5f shell has several states in r²SCAN, and a calculation can end in one that is up to 0.1 eV per atom above the lowest, with another gap and another ranking of the magnetic orders.", "The ground state's moments on neptunium are the spins alone, without the orbital moments that spin–orbit coupling brings. The real moments on neptunium, and their order, may be quite different, or they may vanish.", "r²SCAN puts the filled 5f levels of neptunium too high and the empty ones too low, so the real gap may be much wider than r²SCAN's.", "With spin–orbit coupling a gap in r²SCAN is usually too narrow, so it needn't be nearer the real one than the gap without.", "r²SCAN can choose the wrong magnetic order, or give one to a crystal that really has none."], "caution": "The crystal's structure or ground state is in some doubt; see the notes after the results.", "values": {"sites": {"Np": {"isomer_shift_mm_per_s": 21, "quadrupole_coupling_mm_per_s": null}}}, "structure": {"cell": {"a": 8.058, "c": 19.859}, "sites": [["Na", "9d", 0.5, 0, 0.5], ["Np", "9e", 0.5, 0, 0], ["Zr", "3a", 0, 0, 0], ["S", "6c", 0, 0, 0.2556], ["S", "18h", 0.155, 0.845, 0.0731]], "relaxed_in": "r²SCAN", "starting_structure": "a calculated one from the Alexandria database"}, "ground_state": {"method": "r²SCAN", "program": "dft", "energy_above_hull_meV_per_atom": 13, "magnetic_order": "ferromagnetic", "kind_of_order_is_decided_in_this_method": false}, "notes_on_the_results": {"notes": ["At Np the calculation gives a quadrupole coupling eQVzz of +38.04 mm/s, from Vzz = +19.4 at 74° to its shortest bond (to S) and η = 0.10, with Vzz in 10²¹ V/m².", "No quadrupole coupling is given as a value, since the f shell may be partly filled, and this calculation can't be relied on for which of its orbitals are filled.", "No hyperfine field is given, since at Np it usually comes mostly from the 5f electrons' orbital moment, which needs spin–orbit coupling.", "The remaining notes are on the crystal's structure and ground state.", "The magnetic order is undecided, since the lowest states are too close to rank with confidence.", "The gap depends on the order: in r²SCAN and on the same k-points, another state, with opposed spins and no net moment, has a gap that is 0.09 eV wider."]}, "run_times": {"this_property": ["r²SCAN single point with electric field gradients (15 atoms, 128 k-points, spin-polarised, 800 eV cutoff): 15 min on 16 vCPUs (Intel Xeon)."]}}